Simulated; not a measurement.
{"formula": "ZnInGaO4", "crystal": "ordered InGaZnO4", "space_group": "R3m", "property": "how much a point defect lowers the lattice thermal conductivity", "of": {"defect": "Y on In's site", "site": "3a (0, 0, 0.2153)", "charge": 0, "unpaired_electrons": 0, "guest's_distance_from_that_site_in_r²SCAN_Å": 0.14, "masses_amu": {"Y": 88.9, "In": 114.8}, "1e20_per_cm3_as_percent_of_the_atoms": 0.12}, "series": ["Defects on In's site in ordered InGaZnO4, at a charge of 0, as scatterers of heat", "Y on In's site in ordered InGaZnO4, at each charge, as a scatterer of heat", "Y on In's site in different crystals, at a charge of 0, as a scatterer of heat"], "method": {"programs": "VASP 6.6.1 for the forces, phono3py 4.13 for three-phonon scattering and the Boltzmann equation, FourPhonon 1.3 for four-phonon scattering, and our own scripts for the sum over the three lowest branches, isotope scattering (by Tamura's formula), relaxations, force constants and T-matrix", "steps": ["The defect's spin and starting structure were taken from a separate search of ours in VASP, among several structures.", "It was relaxed in r²SCAN in supercells of 63 and 175 sites, and from r²SCAN's structure in HSE06 and in PBEsol in 63, each at that method's own lattice constants. Its distances and stretching constants are given for the large supercell in r²SCAN, and for the small one in the other two.", "In each of those, force constants were calculated for the guest and its first neighbours, and for any far-moved or spin-bearing atoms and their neighbours, by moves of ±0.02 Å, with symmetry used for equivalent atoms. In r²SCAN's small supercell that was done for the nearest 14 atoms, out to about the second neighbours, and every method takes the outer ones' part from there. HSE06 and PBEsol take the change from the small supercell to the large one from r²SCAN. Further out, to about 9 Å, the change in the force constants comes from the defect's strain and the pure crystal's third-order constants.", "Each phonon's rate of scattering is the T-matrix's, which holds to all orders for one defect in an endless crystal (after Mingo and others, 2010). It's averaged over the defect's orientations, multiplied by the concentration, and added to the phonon's other rates. A rate that is given for a frequency is a weighted mean over the phonons within about 12% of it, each scaled to it as the fourth power (or within about 20% and as the square, for the pure crystal's). So near a sharp resonance it can be far from the rate at that very frequency. Mass and bonds interfere, so their separate parts don't add up to the whole. A resonance here is a frequency at which one scattering channel's phase shift rises through an odd multiple of π/2, where that channel scatters as strongly as it can. It may be sharp or very broad, and is counted only if the shift goes on by at least 0.1π before it falls back. The shifts are found with the crystal's spectrum smoothed over about 0.2% of its highest frequency, so a resonance that needs a sharper feature of that spectrum, such as a flat band's edge, isn't counted. In 200 tests on coarser grids of frequencies and wavevectors, 96% gave the same result within 3%. In the others the lowest resonance moved by up to 60%, or was found on only one grid.", "The pure crystal was relaxed in each method, at 0 K and with no thermal expansion. HSE06's was relaxed in r²SCAN with the hybrid's change in the forces and stress added, as found in a supercell of 63 atoms.", "Its harmonic force constants come from moving each atom by ±0.02 Å, in r²SCAN in a supercell of 224 atoms. HSE06's and PBEsol's are those, plus the method's own difference from r²SCAN in 63 atoms. Each supercell has one k-point, away from Γ, and a cutoff of 420 eV. The dipoles' long-range part has VASP's Born charges in PBEsol, and the electronic permittivity in r²SCAN from our DFT code. It's multiplied by 1.07 in HSE06 and 0.89 in PBEsol, as fitted to their distant force constants.", "Its third- and fourth-order constants were fitted to the forces in small, randomly shaken supercells, in r²SCAN and in PBEsol. HSE06 has no fit of its own. It takes r²SCAN's, with the third order multiplied by 0.97, the ratio of the two methods' cubic forces in one shaken supercell.", "The conductivity is the lattice's alone, with three-phonon, four-phonon and natural isotope scattering, and is a mean over directions unless one is named. Relaxation times were summed over a mesh of 4,761 wavevectors, except in the three lowest branches, which our own script summed over 6,000 distinct ones that crowd towards Γ. There the three- and four-phonon rates are interpolated, with the three-phonon ones near Γ calculated on meshes two and four times as fine. For longer waves than were calculated, both are taken to fall as the square of the frequency. What the full solution of the Boltzmann equation adds to the relaxation times' result was taken from a mesh of 729 wavevectors, and the tunnelling between branches was added."], "known_error": "This method missed our pass mark against measurements at 300 K. For 11 impurities that give few free carriers, r²SCAN's added thermal resistivity is typically off by a factor of 1.6, either way, where the mark was 1.5. The worst three are off by 2.5 to 3, and the conductivity itself typically by 22%. Of 21 pairs of their samples that differ clearly, 15 are in the right order. A twelfth impurity gave no result. No oxide is in that check. The change in the force constants is cut off beyond the nearest atoms, in every method alike. Against r²SCAN's own forces for a frozen sound wave, on ten dopants, that put the bonds' part of the scattering off by about 10% in the middle of the acoustic band, and by a typical factor of 1.5 (2.7 at worst) at the lowest frequencies tested, either way. Against published calculations of 12 defects, r²SCAN's added resistivity is within 40% for nine. For three shallow dopants it's about two to four times smaller than theirs, which we haven't explained."}, "results": {"r²SCAN": {"mean_conductivity_at_300_K_W_per_m_K": {"pure": 24.6, "1e17 per cm³": 24.6, "1e18 per cm³": 24.6, "1e19 per cm³": 24.6, "1e20 per cm³": 24.0, "1e21 per cm³": 20.7}, "defects_per_cm3_that_lower_it_by": {"a tenth": 5.3e+20, "half": "over 1e21"}, "with_1e20_defects_per_cm3": {"fall_at_300_K_percent": 2.4, "added_thermal_resistivity_at_300_K_m_K_per_kW": 1.0, "conductivity_at_300_K_with_part_of_the_scattering_W_per_m_K": {"the change of mass alone": 24.4, "the change of the bonds alone": 23.9}, "other_conductivities_W_per_m_K": {"across c, at 300 K": {"pure": 27.8, "with_defects": 27.1}, "along c, at 300 K": {"pure": 18.2, "with_defects": 18.0}, "at 200 K": {"pure": 43.5, "with_defects": 41.7}, "at 400 K": {"pure": 17.2, "with_defects": 16.9}, "at 600 K": {"pure": 10.6, "with_defects": 10.5}, "with boundaries that limit free paths to 20 nm, at 300 K": {"pure": 5.76, "with_defects": 5.64}, "with boundaries that limit free paths to 100 nm, at 300 K": {"pure": 10.4, "with_defects": 10.1}, "with boundaries that limit free paths to 1000 nm, at 300 K": {"pure": 17.0, "with_defects": 16.5}}, "below_which_half_of_the_heat_is_carried_by_relaxation_times_at_300_K": {"frequency_THz": {"pure": 1.7}, "free_path_nm": {"pure": 180}}, "mean_scattering_rates_of_phonons_at_300_K_per_ns": {"0.5 THz": {"by_the_defects": 0.0024, "by_their_mass_alone": 0.00081, "by_their_bonds_alone": 0.0016, "in_the_pure_crystal": 1.8}, "1 THz": {"by_the_defects": 0.038, "by_their_mass_alone": 0.013, "by_their_bonds_alone": 0.024, "in_the_pure_crystal": 8.0}, "1.5 THz": {"by_the_defects": 0.19, "by_their_mass_alone": 0.069, "by_their_bonds_alone": 0.12, "in_the_pure_crystal": 21}, "2 THz": {"by_the_defects": 0.55, "by_their_mass_alone": 0.18, "by_their_bonds_alone": 2.0, "in_the_pure_crystal": 37}, "4 THz": {"by_the_defects": 5.6, "by_their_mass_alone": 4.7, "by_their_bonds_alone": 13, "in_the_pure_crystal": 170}}}, "lowest_resonance": {"frequency_THz": 2.4}, "the_guest's_neighbours": [{"to": "3 O", "distance_Å": 2.26, "stretching_constant_eV_per_Å2": 4.5}, {"to": "3 O", "distance_Å": 2.29, "stretching_constant_eV_per_Å2": 3.3}], "In's_neighbours_in_the_pure_crystal": [{"to": "6 O", "distance_Å": 2.19, "stretching_constant_eV_per_Å2": 4.3}], "principal_stiffnesses_against_moving_that_atom_alone_eV_per_Å2": {"Y": [8.8, 18.1, 18.1], "In in the pure crystal": [10.3, 19.5, 19.5]}}, "HSE06": {"mean_conductivity_at_300_K_W_per_m_K": {"pure": 25.5, "1e17 per cm³": 25.5, "1e18 per cm³": 25.5, "1e19 per cm³": 25.4, "1e20 per cm³": 24.9, "1e21 per cm³": 21.4}, "defects_per_cm3_that_lower_it_by": {"a tenth": 5.3e+20, "half": "over 1e21"}, "with_1e20_defects_per_cm3": {"fall_at_300_K_percent": 2.5, "added_thermal_resistivity_at_300_K_m_K_per_kW": 0.99, "conductivity_at_300_K_with_part_of_the_scattering_W_per_m_K": {"the change of mass alone": 25.2, "the change of the bonds alone": 24.7}, "other_conductivities_W_per_m_K": {"across c, at 300 K": {"pure": 28.7, "with_defects": 27.9}, "along c, at 300 K": {"pure": 19.1, "with_defects": 18.8}, "at 200 K": {"pure": 44.8, "with_defects": 43.0}, "at 400 K": {"pure": 17.8, "with_defects": 17.4}, "at 600 K": {"pure": 11.0, "with_defects": 10.9}, "with boundaries that limit free paths to 20 nm, at 300 K": {"pure": 5.88, "with_defects": 5.75}, "with boundaries that limit free paths to 100 nm, at 300 K": {"pure": 10.7, "with_defects": 10.3}, "with boundaries that limit free paths to 1000 nm, at 300 K": {"pure": 17.4, "with_defects": 16.9}}, "below_which_half_of_the_heat_is_carried_by_relaxation_times_at_300_K": {"frequency_THz": {"pure": 1.7}, "free_path_nm": {"pure": 180}}, "mean_scattering_rates_of_phonons_at_300_K_per_ns": {"0.5 THz": {"by_the_defects": 0.0023, "by_their_mass_alone": 0.00076, "by_their_bonds_alone": 0.0016, "in_the_pure_crystal": 1.7}, "1 THz": {"by_the_defects": 0.036, "by_their_mass_alone": 0.012, "by_their_bonds_alone": 0.023, "in_the_pure_crystal": 8.2}, "1.5 THz": {"by_the_defects": 0.19, "by_their_mass_alone": 0.067, "by_their_bonds_alone": 0.12, "in_the_pure_crystal": 20}, "2 THz": {"by_the_defects": 0.49, "by_their_mass_alone": 0.18, "by_their_bonds_alone": 3.2, "in_the_pure_crystal": 35}, "4 THz": {"by_the_defects": 5.1, "by_their_mass_alone": 4.3, "in_the_pure_crystal": 170}}}, "lowest_resonance": {"frequency_THz": 2.5}, "the_guest's_neighbours": [{"to": "3 O", "distance_Å": 2.24, "stretching_constant_eV_per_Å2": 4.5}, {"to": "3 O", "distance_Å": 2.28, "stretching_constant_eV_per_Å2": 3.2}], "In's_neighbours_in_the_pure_crystal": [{"to": "6 O", "distance_Å": 2.19, "stretching_constant_eV_per_Å2": 4.1}], "principal_stiffnesses_against_moving_that_atom_alone_eV_per_Å2": {"Y": [8.8, 18.2, 18.4], "In in the pure crystal": [10.3, 19.5, 19.5]}}, "PBEsol": {"mean_conductivity_at_300_K_W_per_m_K": {"pure": 23.3, "1e17 per cm³": 23.3, "1e18 per cm³": 23.3, "1e19 per cm³": 23.3, "1e20 per cm³": 22.7, "1e21 per cm³": 19.5}, "defects_per_cm3_that_lower_it_by": {"a tenth": 5.1e+20, "half": "over 1e21"}, "with_1e20_defects_per_cm3": {"fall_at_300_K_percent": 2.5, "added_thermal_resistivity_at_300_K_m_K_per_kW": 1.1, "conductivity_at_300_K_with_part_of_the_scattering_W_per_m_K": {"the change of mass alone": 23.1, "the change of the bonds alone": 22.7}, "other_conductivities_W_per_m_K": {"across c, at 300 K": {"pure": 26.2, "with_defects": 25.5}, "along c, at 300 K": {"pure": 17.5, "with_defects": 17.2}, "at 200 K": {"pure": 41.0, "with_defects": 39.3}, "at 400 K": {"pure": 16.3, "with_defects": 16.0}, "at 600 K": {"pure": 10.2, "with_defects": 10.1}, "with boundaries that limit free paths to 20 nm, at 300 K": {"pure": 5.48, "with_defects": 5.35}, "with boundaries that limit free paths to 100 nm, at 300 K": {"pure": 9.81, "with_defects": 9.53}, "with boundaries that limit free paths to 1000 nm, at 300 K": {"pure": 16.0, "with_defects": 15.5}}, "below_which_half_of_the_heat_is_carried_by_relaxation_times_at_300_K": {"frequency_THz": {"pure": 1.6}, "free_path_nm": {"pure": 190}}, "mean_scattering_rates_of_phonons_at_300_K_per_ns": {"0.5 THz": {"by_the_defects": 0.0029, "by_their_mass_alone": 0.00088, "by_their_bonds_alone": 0.002, "in_the_pure_crystal": 1.9}, "1 THz": {"by_the_defects": 0.046, "by_their_mass_alone": 0.014, "by_their_bonds_alone": 0.03, "in_the_pure_crystal": 8.4}, "1.5 THz": {"by_the_defects": 0.24, "by_their_mass_alone": 0.076, "by_their_bonds_alone": 0.15, "in_the_pure_crystal": 22}, "2 THz": {"by_the_defects": 0.71, "by_their_mass_alone": 0.21, "by_their_bonds_alone": 1.2, "in_the_pure_crystal": 40}, "4 THz": {"by_the_defects": 7.7, "by_their_mass_alone": 5.5, "by_their_bonds_alone": 15, "in_the_pure_crystal": 190}}}, "lowest_resonance": {"frequency_THz": 2.5}, "the_guest's_neighbours": [{"to": "3 O", "distance_Å": 2.24, "stretching_constant_eV_per_Å2": 4.5}, {"to": "3 O", "distance_Å": 2.29, "stretching_constant_eV_per_Å2": 3.0}], "In's_neighbours_in_the_pure_crystal": [{"to": "6 O", "distance_Å": 2.19, "stretching_constant_eV_per_Å2": 4.1}], "principal_stiffnesses_against_moving_that_atom_alone_eV_per_Å2": {"Y": [8.5, 17.0, 17.0], "In in the pure crystal": [9.7, 18.4, 18.4]}}}, "structure": {"host": {"cell_in_Å": {"r²SCAN": {"a": 3.317, "c": 25.809}, "HSE06": {"a": 3.313, "c": 25.837}, "PBEsol": {"a": 3.317, "c": 25.791}}, "sites_in_r²SCAN": [["Zn", "3a", 0.0, 0.0, -0.0004], ["In", "3a", 0.0, 0.0, 0.2153], ["Ga", "3a", 0.0, 0.0, 0.4313], ["O", "3a", 0.0, 0.0, 0.0973], ["O", "3a", 0.0, 0.0, 0.3548], ["O", "3a", 0.0, 0.0, 0.507], ["O", "3a", 0.0, 0.0, 0.9232]], "starting_structure": "a calculated one from the Materials Project"}, "the_guest's_place_in_r²SCAN_as_fractions_of_the_cell": [0.0, 0.0, 0.21], "nearby_atoms_in_r²SCAN_in_Å_from_the_guest_with_x_along_a_and_y_in_the_plane_of_a_and_b": [["Y", 0.0, 0.0, 0.0], ["O", -1.77, -1.02, -0.94], ["O", 0.0, 2.05, -0.94], ["O", 1.77, -1.02, -0.94], ["O", -1.69, 0.98, 1.2], ["O", 0.0, -1.95, 1.2], ["O", 1.69, 0.98, 1.2], ["O", 0.0, 0.0, -2.7], ["In", 1.68, -2.9, 0.16], ["In", 1.68, 2.9, 0.16], ["In", -1.68, 2.9, 0.16], ["In", 3.35, 0.0, 0.16], ["In", -3.35, 0.0, 0.16], ["In", -1.67, -2.9, 0.16], ["Ga", -1.68, -0.97, -2.88], ["Ga", 0.0, 1.94, -2.88], ["Ga", 1.68, -0.97, -2.88]]}, "notes": {"on all the methods": ["These values are for this defect alone, spread at random, with no clusters or precipitates. The higher concentrations may be far more than the crystal can dissolve.", "In r²SCAN the defect has less symmetry in the small supercell than in the large one. So where HSE06 and PBEsol split neighbours or stiffnesses that are alike in r²SCAN, that's probably their small supercell's doing.", "Spin–orbit coupling is left out.", "In r²SCAN, the added resistivity at 1e20 per cm³ changes by 0.12% without the finest mesh of wavevectors, by relaxation times, and by 3.5% if the second neighbours' own force constants come from the strain alone.", "The real material's atoms are disordered, which scatters phonons strongly. This ordered model conducts much better, so a defect lowers its conductivity by a larger share.", "The pure crystal's own force constants and scattering rates were calculated once beforehand, in 1,491 core-hours, which the runs below leave out."]}, "run_times": ["r²SCAN relaxation in VASP (63 atoms): 932 s on 16 vCPUs (AMD EPYC).", "r²SCAN force constants in VASP, 2 runs (63 atoms): 2,906 to 2,971 s each on 16 vCPUs (AMD EPYC).", "the change in the force constants, and the supercell's stability, 4 runs: 2 s each on 4 vCPUs (AMD EPYC).", "r²SCAN relaxation in VASP (175 atoms): 1,463 s on 32 vCPUs (Intel Xeon).", "r²SCAN force constants in VASP, 3 runs (175 atoms): 1,941 to 2,519 s each on 32 vCPUs (AMD EPYC, Intel Xeon).", "the T-matrix, and the Boltzmann equation in phono3py, 3 runs: 186 to 271 s each on 16 vCPUs (AMD EPYC, Intel Xeon).", "the scattering's phase shifts, for any resonances, 3 runs: 65 to 95 s each on 16 vCPUs (AMD EPYC).", "HSE06 relaxation in VASP (63 atoms): 1,712 s on 16 vCPUs (Intel Xeon).", "HSE06 force constants in VASP, 3 runs (63 atoms): 2,477 to 2,656 s each on 16 vCPUs (AMD EPYC).", "PBEsol relaxation in VASP (63 atoms): 249 s on 16 vCPUs (Intel Xeon).", "PBEsol force constants in VASP (63 atoms): 1,230 s on 16 vCPUs (Intel Xeon)."]}